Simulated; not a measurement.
{"formula": "Ba2Ag3In", "space_group": "Cm", "property": "relaxed structure and formation energy", "method": {"name": "r²SCAN", "program": "dft", "known_error": "On alloys and other crystals with few anions or none in our tests, it missed measured formation enthalpies by 0.05 eV per atom and volumes by 1.5% on average. Its competing phases and elements may have used any of our builds. Put on one zero, their energies agreed within 0.13 meV per atom in nine of ten, but about one magnetic run in fifty ended in another state."}, "notes": ["A learned potential took the relaxation's first steps, and DFT finished it. No distortion of lower symmetry was looked for, except any that an order of spins or orbitals brings, so the crystal may be unstable against one.", "The hull is built from a list of measured and predicted phases of these elements, in the same method. Most of those were relaxed by a learned potential and then loosely by DFT, which in a few left the potential's cell as it was.", "In our tests the cohesive energies of 22 transition metals missed by 0.4 eV per atom on average, and a compound carries its elements' errors in proportion.", "The states at the Fermi level are averaged over about 0.1 eV.", "A label such as Ba1 counts that element's sites, in the structure's order.", "The formation energy is relative to bcc Ba, fcc Ag and tetragonal In.", "Our list of phases has no other structure of this formula, so none was compared."], "values": {"formation_energy_eV_per_atom": -0.33, "energy_above_hull_meV_per_atom": 52, "cohesive_energy_eV_per_atom": 2.84, "band_gap_eV": 0.0, "states_at_fermi_level_per_eV_per_atom": 0.48, "unenhanced_sommerfeld_coefficient_mJ_per_K2_per_mol_of_atoms": 1.14, "density_g_per_cm3": 6.75, "volume_Å3_per_atom": 29.24, "magnetic_order": "none", "dimensions_of_bonding": 3, "is_polar": true, "nearest_neighbours_Å": {"Ag–In": 2.9, "Ag–Ag": 2.94, "Ba–Ag": 3.4}, "neighbours": {"Ba1": "9 Ag at 3.40 to 3.77 Å, 3 In (2 at 3.52 and 1 at 3.62 Å) and 4 Ba (2 at 4.18, 1 at 4.20 and 1 at 4.24 Å)", "Ba2": "9 Ag at 3.41 to 3.81 Å, 3 In (1 at 3.47 and 2 at 3.75 Å) and 4 Ba (2 at 4.18, 1 at 4.20 and 1 at 4.24 Å)", "Ag1": "3 Ag (2 at 2.94 and 1 at 3.13 Å), 1 In at 2.96 Å and 6 Ba at 3.53 to 3.68 Å", "Ag2": "2 In at 2.90 Å, 2 Ag at 2.95 and 3.13 Å and 6 Ba at 3.41 to 3.77 Å", "Ag3": "3 Ag (2 at 2.94 and 1 at 2.95 Å), 1 In at 2.98 Å and 6 Ba at 3.40 to 3.81 Å", "In": "4 Ag (2 at 2.90, 1 at 2.96 and 1 at 2.98 Å) and 6 Ba at 3.47 to 3.75 Å"}, "lowest_mixture_of_other_formulas": [{"formula": "BaAg2", "space_group": "P6/mmm", "share_of_atoms": 0.75, "formation_energy_eV_per_atom": -0.291, "structure_is_from": "the Materials Project"}, {"formula": "BaIn2", "space_group": "Imma", "share_of_atoms": 0.25, "formation_energy_eV_per_atom": -0.655, "structure_is_from": "the Materials Project"}], "energy_above_that_mixture_meV_per_atom": 52}, "structure": {"cell": {"a": 11.461, "b": 5.07, "c": 8.25, "beta": 132.95}, "sites": [["Ba", "2a", 0, 0, 0], ["Ba", "2a", 0.1049, 0, 0.6018], ["Ag", "2a", 0.388, 0, 0.1962], ["Ag", "2a", 0.3904, 0, 0.5775], ["Ag", "2a", 0.7109, 0, 0.0289], ["In", "2a", 0.723, 0, 0.4015]], "relaxed_in": "r²SCAN", "before_relaxation": {"source": "a calculated one from the Alexandria database", "space_group": "Cm", "cell": {"a": 11.624, "b": 5.121, "c": 8.261, "beta": 132.73}, "sites": [["Ba", "2a", 0, 0, 0], ["Ba", "2a", 0.102, 0, 0.6018], ["Ag", "2a", 0.3874, 0, 0.1955], ["Ag", "2a", 0.3879, 0, 0.5787], ["Ag", "2a", 0.7101, 0, 0.0259], ["In", "2a", 0.7202, 0, 0.402]]}}, "notes_on_the_results": {"notes": ["The BaAg₂ in the mixture lies 7 meV per atom below a measured form, which is in space group Imma (COD 2009180).", "The relaxed crystal is itself among the listed phases, one from Alexandria.", "No lower state came from starting with parallel spins."]}, "run_times": {"relaxation_and_ground_state": ["The learned potential PET-MAD, first guess at the structure, which DFT may not use (6 atoms): 13 s on 4 vCPUs (AMD EPYC).", "r²SCAN single point, 5 runs (6 atoms): from 12 s (180 k-points, light settings) to 41 s (180 k-points, spin-polarised, light settings) on 4 vCPUs, summing to 2.0 min.", "r²SCAN relaxation (6 atoms, 256 k-points, 5 steps): 56 s on 4 vCPUs (Intel Xeon Platinum 8488C).", "r²SCAN single point with band energies (6 atoms, 256 k-points, bands at 362 k-points): 96 s on 4 vCPUs (Intel Xeon Platinum 8375C).", "Together these used 19 vCPU-minutes."]}}